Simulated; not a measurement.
{"formula": "VFeAl", "space_group": "I4mm", "property": "magnetic ground state among collinear orders", "method": {"name": "r²SCAN", "program": "dft", "known_error": "On metals of V to Ni other than oxides and halides in our tests, it told rightly whether a magnet has a net moment or is an antiferromagnet in 82 of 96, made strong magnets' net moments 14% too large on average, and gave moments to 13 of 22 that have no magnetic order. Its competing phases and elements may have used any of our builds. Put on one zero, their energies agreed within 0.13 meV per atom in nine of ten, but about one magnetic run in fifty ended in another state."}, "notes": ["The moments are spins alone, and a site's is that within a sphere whose radius is about 0.4 of its atom's shortest bond.", "Moments that are too large can reverse the polarisation's sign, as they do in iron.", "r²SCAN puts the magnetic metals Cr, Fe and Co too low in energy beside many of their compounds, so one that has been made can seem unstable, most of all where that element is among its competing phases.", "In our tests r²SCAN made most magnetic metals' net moments too large, a few by over half. A weak moment can be several times too large, and even a large one may not be real."], "caution": "Some of these results are doubtful; see the notes after them.", "structure": {"cell": {"a": 2.94, "c": 8.907}, "sites": [["V", "2a", 0, 0, 0], ["Fe", "2a", 0, 0, 0.3595], ["Al", "2a", 0, 0, 0.6879]], "relaxed_in": "r²SCAN", "starting_structure": "a calculated one from the Alexandria database"}, "values": {"magnetic_order": "ferrimagnetic", "kind_of_order_is_decided_in_this_method": false, "net_moment_μB_per_formula_unit": 0.68, "magnetisation_T": 0.2, "site_moments_μB": {"V": -0.81, "Fe": 1.76}, "spin_polarisation_at_fermi_level_percent": -1, "list_of_orders": [{"order": "the ground state's order (spins opposed in all of the Fe–V pairs at 2.43 Å, none of the V–V pairs at 2.94 Å and all of the Fe–V pairs at 3.20 Å)", "energy_meV_per_magnetic_atom": 0}, {"order": "spins opposed in half of the Fe–V pairs at 2.43 Å, half of the V–V pairs at 2.94 Å and all of the Fe–V pairs at 3.20 Å (0.2 μB on V)", "energy_meV_per_magnetic_atom": 8.5}, {"order": "spins opposed in all of the Fe–V pairs at 2.43 Å, none of the V–V pairs at 2.94 Å and none of the Fe–V pairs at 3.20 Å", "energy_meV_per_magnetic_atom": 19.1}]}, "ground_state": {"method": "r²SCAN", "program": "dft", "energy_above_hull_meV_per_atom": 97}, "notes_on_the_results": {"notes": ["By their coarse meshes of k-points, the list's energies can be several meV off.", "The polarisation is averaged over about 0.1 eV, and is negative since it favours the minority spin.", "The magnetic order is undecided, since the lowest states are too close to rank with confidence. One of them has opposed spins and no net moment, and the values are for another. Spins are opposed in all of the Fe–V pairs at 2.43 Å and in none of the Fe–Fe pairs at 2.94 Å.", "This is the lowest state found from 15 collinear starts. The list's distances and energies, per V or Fe atom, are from rougher runs with fewer k-points, on the structure relaxed from parallel spins. Some spins of a parallel start turned over by themselves, so there is no relaxed parallel state to compare with. The list leaves out further states, from +23 up."]}}